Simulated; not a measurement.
{"formula": "LaY2ScSb4", "space_group": "P2/m", "property": "band gap", "method": {"name": "HSE06, without phonons or spin–orbit coupling, but for the values that name the coupling", "program": "dft", "known_error": "In our tests HSE06 closed several narrow gaps, of up to 0.3 eV, and an optical one of 0.75 eV. A zero can also be false where the real crystal has a lower symmetry."}, "structure": {"cell": {"a": 7.586, "b": 4.39, "c": 7.602, "beta": 109.47}, "sites": [["La", "1a", 0, 0, 0], ["Y", "1f", 0, 0.5, 0.5], ["Y", "1g", 0.5, 0, 0.5], ["Sc", "1e", 0.5, 0.5, 0], ["Sb", "2m", 0.2641, 0, 0.7551], ["Sb", "2n", 0.2639, 0.5, 0.2544]], "relaxed_in": "r²SCAN+rVV10", "starting_structure": "a calculated one from the Alexandria database"}, "values": {"band_gap_eV": 0.0, "band_gap_with_spin_orbit_eV": 0.0}, "ground_state": {"method": "r²SCAN+rVV10", "program": "dft", "energy_above_hull_meV_per_atom": 45, "band_gap_eV": 0.0, "band_gap_with_spin_orbit_eV": 0.0, "magnetic_order": "none"}, "notes_on_the_results": {"notes": ["When HSE06 is made self-consistent with spin–orbit coupling, there is still no gap."]}, "run_times": {"this_property": ["HSE06 single point with band energies (8 atoms, 54 k-points, bands at 2 k-points): 19 s on 16 vCPUs (AMD EPYC).", "r²SCAN+SOC single point with band energies (8 atoms, 120 k-points, with a search for the band edges over many further k-points): 20 s on 16 vCPUs (AMD EPYC).", "HSE06+SOC single point with band energies (8 atoms, 54 k-points, bands at 1 k-point): 80 s on 32 vCPUs (AMD EPYC).", "r²SCAN single point (8 atoms, 48 k-points): 10 s on 4 vCPUs (AMD EPYC).", "r²SCAN single point (8 atoms, 384 k-points): 11 s on 16 vCPUs (AMD EPYC).", "r²SCAN single point with band energies (8 atoms, 200 k-points, bands at 269 k-points): 17 s on 16 vCPUs (AMD EPYC).", "Together these used 61 vCPU-minutes."]}}